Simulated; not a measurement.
{"formula": "CaLaMn2O6", "space_group": "Pmn2_1", "property": "relaxed structure and formation energy", "method": {"name": "r²SCAN+U (U = 1.7 eV on Mn)", "program": "dft", "known_error": "On oxides and halides with a U in our tests, it missed measured formation enthalpies by 0.03 eV per atom and volumes by 1% on average. Its competing phases and elements may have used any of our builds. Put on one zero, their energies agreed within 0.13 meV per atom in nine of ten, but about one magnetic run in fifty ended in another state."}, "notes": ["A learned potential took the relaxation's first steps, and DFT finished it. No distortion of lower symmetry was looked for, except any that an order of spins or orbitals brings, so the crystal may be unstable against one.", "The hull is built from a list of measured and predicted phases of these elements, in the same method. Most of those were relaxed by a learned potential and then loosely by DFT, which in a few left the potential's cell as it was.", "The energies of the metals with a U, and of O₂, F₂ and Cl₂, each have a shift that is fitted to measured formation enthalpies.", "The states at the Fermi level are averaged over about 0.1 eV.", "A label such as O1 counts that element's sites, in the structure's order.", "The formation energy is relative to fcc Ca, double hcp La, Mn's fitted energy and O₂'s fitted energy.", "The relaxed crystal is itself among the listed phases, one from the Materials Project.", "r²SCAN+U can choose the wrong magnetic order, or give one to a crystal that really has none."], "caution": "Some of these results are doubtful; see the notes after them.", "structure": {"cell": {"a": 7.64, "b": 5.427, "c": 5.423}, "sites": [["Ca", "2a", 0, 0.216, 0], ["La", "2a", 0, 0.729, 0.4889], ["Mn", "4b", 0.2495, 0.2507, 0.4926], ["O", "2a", 0, 0.2586, 0.563], ["O", "2a", 0, 0.7632, 0.9339], ["O", "4b", 0.2131, 0.4682, 0.211], ["O", "4b", 0.2188, 0.9743, 0.2678]], "relaxed_in": "r²SCAN+U (U = 1.7 eV on Mn)", "before_relaxation": {"source": "a calculated one from the Alexandria database", "space_group": "Pmn2_1", "cell": {"a": 7.716, "b": 5.529, "c": 5.485}, "sites": [["Ca", "2a", 0, 0.2083, 0], ["La", "2a", 0, 0.7189, 0.4851], ["Mn", "4b", 0.2494, 0.25, 0.4912], ["O", "2a", 0, 0.265, 0.5692], ["O", "2a", 0, 0.7686, 0.9231], ["O", "4b", 0.2093, 0.4625, 0.2042], ["O", "4b", 0.2139, 0.9667, 0.2741]]}}, "values": {"formation_energy_eV_per_atom": -2.8, "energy_above_hull_meV_per_atom": 0, "band_gap_eV": 0.0, "states_at_fermi_level_per_eV_per_atom": 0.13, "unenhanced_sommerfeld_coefficient_mJ_per_K2_per_mol_of_atoms": 0.31, "density_g_per_cm3": 5.68, "volume_Å3_per_atom": 11.24, "magnetic_order": "ferromagnetic", "kind_of_order_is_decided_in_this_method": true, "net_moment_μB_per_formula_unit": 7.0, "dimensions_of_bonding": 3, "is_polar": true, "nearest_neighbours_Å": {"Mn–O": 1.94, "Ca–O": 2.38, "La–O": 2.42}, "neighbours": {"Ca": "10 O at 2.38 to 3.06 Å [2 more O at 3.19 Å]", "La": "9 O at 2.42 to 2.90 Å [3 more O at 3.02 to 3.08 Å]", "Mn": "6 O (3 at 1.94 and 3 at 1.95 Å) [MnO₆ octahedron]", "O1": "2 Mn at 1.94 Å (157° apart), 1 Ca at 2.38 Å and 2 La at 2.58 and 2.90 Å", "O2": "2 Mn at 1.94 Å (161° apart), 1 La at 2.42 Å and 2 Ca at 2.48 and 2.99 Å", "O3": "2 Mn at 1.95 Å (158° apart), 1 Ca at 2.42 Å and 2 La at 2.63 and 2.72 Å", "O4": "2 Mn at 1.94 and 1.95 Å (162° apart), 1 La at 2.45 Å and 2 Ca at 2.57 and 2.70 Å"}, "shortest_distances_of_other_pairs_Å": {"Ca–Mn": 3.17, "La–Mn": 3.22, "Ca–La": 3.74, "Mn–Mn": 3.81}, "lowest_mixture_of_other_formulas": [{"formula": "CaLa2Mn3O9", "space_group": "Pnma", "share_of_atoms": 0.5, "formation_energy_eV_per_atom": -2.878, "structure_is_by_analogy": true}, {"formula": "Ca2LaMn3O9", "space_group": "Pnma", "share_of_atoms": 0.5, "formation_energy_eV_per_atom": -2.717, "structure_is_by_analogy": true}], "energy_above_that_mixture_meV_per_atom": -3}, "measured": ["Measured on La0.5Ca0.5MnO3 (alloy, orthorhombic perovskite, Pnma): density 5.69 g/cm³ (powder XRD Rietveld)."], "notes_on_the_results": {"notes": ["Through its 10 O, Ca shares faces with 2 La and 4 Mn, edges with 4 La and 4 Mn, and corners with 8 Ca. Through its 9 O, La shares faces with 2 Ca and 2 Mn, edges with 4 Ca and 6 Mn, and corners with 6 La. Through its 6 O, Mn shares faces with 2 Ca and 1 La, edges with 2 Ca and 3 La, and corners with 6 Mn (Mn–O–Mn 157 to 162°).", "No other structure of this formula was found to lie lower.", "Occupations of the d shells' natural orbitals, out of 1 for each spin, with U = 1.7 eV on Mn: Mn, majority 0.99 × 3, 0.65, 0.62 and minority 0.24, 0.23, 0.10 × 3.", "The electrons with a U may settle in several states, and this is the lowest that a search found in this cell.", "The crystal comes out as a metal with its U, which suits insulators: a U favours moments, and an order of charges or orbitals that would open a gap can be missed."]}, "run_times": {"relaxation_and_ground_state": ["The learned potential PET-OMat, first guess at the structure, which DFT may not use (20 atoms): 11 s on 4 vCPUs (AMD EPYC).", "r²SCAN+U single point, 14 runs (20 atoms, spin-polarised): from 14 s (24 k-points, light settings) to 29 s (36 k-points) on 4 vCPUs (AMD EPYC), summing to 5.0 min.", "r²SCAN+U single point, 22 runs (spin-polarised): from 15 s (20 atoms, 144 k-points, light settings) to 2.5 min (40 atoms, 196 k-points) on 16 vCPUs (AMD EPYC), summing to 13 min.", "r²SCAN+U search for the lowest filling of the orbitals, 3 runs (20 atoms, 18 k-points, spin-polarised, light settings): 24 to 83 s each on 4 vCPUs (AMD EPYC), summing to 2.8 min.", "r²SCAN+U relaxation, 7 runs (spin-polarised): from 47 s (20 atoms, 200 k-points, 6 steps) to 2.5 min (40 atoms, 196 k-points, 4 steps) on 16 vCPUs (AMD EPYC), summing to 11 min.", "r²SCAN+U single point with band energies, 2 runs (20 atoms, 400 k-points, spin-polarised): 41 s (bands at 8 k-points) and 95 s (bands at 172 k-points) on 16 vCPUs (AMD EPYC).", "Together these used 7.6 vCPU-hours."]}}